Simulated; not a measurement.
{"formula": "SrSn2Se4", "space_group": "Fdd2", "property": "the band gap in the modified Becke–Johnson potential, a semilocal stand-in for a hybrid", "method": {"name": "the mBJ potential, starting from the crystal as relaxed in r²SCAN+rVV10", "program": "VASP 6.6.1", "run_in": "mBJ", "in_general": "Tran and Blaha's potential (2009) is made for gaps. It is self-consistent on the ground state's structure and magnetic order, without spin–orbit coupling. In our tests against measured gaps, it erred by 0.2 eV without bias for 29 common s–p semiconductors, where r²SCAN was 0.55 too low. mBJ averaged 0.7 too low for wide-gap insulators, 0.4 for empty d shells and 1.3 for copper(I). Open d shells can be far off. VASP gives the potential and its levels, and our own scripts find the band edges.", "caveats": ["The authors of mBJ fitted its two parameters to the measured band gaps of 23 solids, and this crystal may have been among them."]}, "structure": {"cell": {"a": 21.085, "b": 21.079, "c": 15.098}, "sites": [["Sr", "8a", 0, 0, 0], ["Sr", "8a", 0, 0, 0.4777], ["Sr", "16b", 0.0031, 0.2465, 0.9911], ["Sn", "16b", 0.0575, 0.1259, 0.1938], ["Sn", "16b", 0.0856, 0.3764, 0.2714], ["Sn", "16b", 0.1064, 0.3744, 0.7759], ["Sn", "16b", 0.1126, 0.1247, 0.7525], ["Se", "16b", 0.0376, 0.3744, 0.5915], ["Se", "16b", 0.0249, 0.1221, 0.8676], ["Se", "16b", 0.0147, 0.1274, 0.3503], ["Se", "16b", 0.0299, 0.3763, 0.0771], ["Se", "16b", 0.1099, 0.2228, 0.6539], ["Se", "16b", 0.1101, 0.028, 0.6511], ["Se", "16b", 0.1191, 0.2224, 0.1422], ["Se", "16b", 0.1191, 0.0288, 0.1432]], "relaxed_in": "r²SCAN+rVV10", "starting_structure": "a measured one from the Crystallography Open Database"}, "values": {"band_gap_in_mBJ_in_eV": 1.66, "excess_of_the_least_direct_gap_over_the_band_gap_in_mBJ_in_eV": 0.03}, "notes_on_the_results": {"notes": ["Band gap in mBJ, by VASP, on the structure that r²SCAN+rVV10 gave: 1.66 eV, indirect, from a point near k = (0.17, 0, 0.25) to a point near k = (0, 0, 0.39). At their nearest, the two edges' k-points lie 0.08 Å⁻¹ apart. The least direct gap is 1.68 eV, at a point near k = (0.06, 0, 0.31). Here k is in the reciprocal axes of the conventional cell.", "The potential's strength c, which follows from the cell's mean of |∇ρ|/ρ, is 1.24. Becke and Johnson's own potential has c = 1.", "Band gap in r²SCAN+rVV10 itself, by our DFT code in the ground state: 1.50 eV, indirect, from a point near k = (0.28, 0, 0.32) to a point near k = (0, 0, 0.39)."]}, "run_times": {"this_calculation": ["VASP, mBJ ground state and band-edge search (56 atoms, 2×2×2 k-mesh): 72 min on 60 vCPUs (AMD EPYC)."]}}